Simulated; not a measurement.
{"formula": "V3Ru4Si", "space_group": "R-3m", "property": "Mössbauer parameters", "of": {"nucleus": "99Ru"}, "method": {"name": "r²SCAN", "program": "dft", "known_error": "In our tests its isomer shifts missed 11 measured ones by 0.06 mm/s on average, of a range of 1.9."}, "notes": ["The parameters are for atoms at rest. Velocities are for the γ ray of 89.4 keV. The coupling is eQVzz, for the excited level's tabulated quadrupole moment Q of +231 mb (Stone, IAEA, INDC(NDS)-0833, 2021). A site's number counts its element's sites in the structure's order.", "The hyperfine field rests on the calculated magnetic order, leaves out its orbital and dipolar parts, which can be as large, and isn't given as a value. In our tests on two oxides, with parallel spins, it was 0.9 and 2.9 times the measured one.", "The isomer shift is against Ru metal, from the density at the nucleus by a straight line that is fitted to the measured shifts of 11 sites. Four of those are complex ions, which we calculated in salts of our own choice. We haven't compared this nucleus's calculated couplings with measured ones.", "The gradients are those of the magnetic state, whose order, uneven filling of the orbitals or slight distortion can give a site a gradient or an asymmetry that the structure's symmetry forbids.", "The remaining notes are on the crystal's structure and ground state.", "r²SCAN can give a metal moments that are too large, or that the real one lacks, and can choose the wrong order."], "structure": {"cell": {"a": 4.181, "c": 20.723}, "sites": [["V", "3a", 0, 0, 0], ["V", "6c", 0, 0, 0.2524], ["Ru", "6c", 0, 0, 0.1272], ["Ru", "6c", 0, 0, 0.3793], ["Si", "3b", 0, 0, 0.5]], "relaxed_in": "r²SCAN", "starting_structure": "a calculated one from the Alexandria database"}, "values": {"sites": {"Ru1": {"isomer_shift_mm_per_s": -0.23, "quadrupole_coupling_mm_per_s": -0.02, "Vzz_1e21_V_per_m2": -0.26, "asymmetry": 0, "Vzz_axis": "along c (towards a neighbouring V)", "contact_hyperfine_field_T": null}, "Ru2": {"isomer_shift_mm_per_s": 0.0, "quadrupole_coupling_mm_per_s": -0.06, "Vzz_1e21_V_per_m2": -0.77, "asymmetry": 0, "Vzz_axis": "along c (along its bonds to Si and V)", "contact_hyperfine_field_T": null}}, "mean_isomer_shift_mm_per_s": -0.11}, "ground_state": {"method": "r²SCAN", "program": "dft", "energy_above_hull_meV_per_atom": 0, "magnetic_order": "ferromagnetic"}, "notes_on_the_results": {"notes": ["At Ru1 the calculation gives a contact hyperfine field of −3.0 T, counted as positive along the crystal's net spin moment.", "At Ru2 the calculation gives a contact hyperfine field of zero.", "By Löwdin's projections, Ru1's d orbitals hold 7.45 electrons, and dxy + dx²−y² − (dxz + dyz)/2 − dz² is 0.00, with z along the axis of Vzz; Ru2's d orbitals hold 7.38 electrons, and dxy + dx²−y² − (dxz + dyz)/2 − dz² is −0.02, with z along the axis of Vzz. These counts move charge from anions to cations, so they compare only between sites with like neighbours, and to about 0.03 electron. A positive imbalance makes Vzz more positive, but uneven p orbitals, which aren't counted, often outweigh it."]}, "run_times": {"this_property": ["r²SCAN single point with electric field gradients, 2 runs (8 atoms, spin-polarised): 23 s (2,025 k-points) and 60 s (4,000 k-points) on 16 vCPUs (AMD EPYC).", "r²SCAN single point (8 atoms, 864 k-points, spin-polarised): 66 s on 4 vCPUs (AMD EPYC).", "Together these used 27 vCPU-minutes."]}}